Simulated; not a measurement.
{"formula": "MgNbF6", "space_group": "C2/m", "property": "magnetic ground state among collinear orders", "method": {"name": "r²SCAN", "program": "dft", "known_error": "On insulators without a U in our tests, it told rightly whether a magnet has a net moment or is an antiferromagnet in 124 of 135, missed measured ordered moments by 0.4 μB on average, and gave an order to 9 of 22 that really have none. Its competing phases and elements may have used one too. Put on one zero, their energies agreed within 0.13 meV per atom in nine of ten, but about one magnetic run in fifty ended in another state."}, "notes": ["The moments are spins alone, and a site's is that within a sphere whose radius is about 0.4 of its atom's shortest bond. That holds only a third to three quarters of a 4d or 5d ion's spin."], "caution": "Some of these results are doubtful; see the notes after them.", "structure": {"cell": {"a": 9.07, "b": 5.698, "c": 5.331, "beta": 122.88}, "sites": [["Mg", "2a", 0, 0, 0], ["Nb", "2d", 0, 0.5, 0.5], ["F", "4i", 0.252, 0, 0.1492], ["F", "8j", 0.0427, 0.2465, 0.2945]], "relaxed_in": "r²SCAN", "starting_structure": "a calculated one, made by putting other elements into a structure from the Materials Project or the Crystallography Open Database and relaxing it with the learned potential PET-OMat"}, "values": {"magnetic_order": "ferromagnetic", "kind_of_order_is_decided_in_this_method": false, "net_moment_μB_per_formula_unit": 1.0, "magnetisation_T": 0.1, "site_moments_μB": {"Nb": 0.49}, "list_of_orders_from_another_structure_or_filling": [{"order": "spins opposed in 7/12 of the Nb–Nb pairs at 5.59 Å", "energy_meV_per_magnetic_atom": -168}, {"order": "spins opposed in 2/3 of the Nb–Nb pairs at 5.59 Å", "energy_meV_per_magnetic_atom": -154}, {"order": "spins opposed in half of the Nb–Nb pairs at 5.59 Å", "energy_meV_per_magnetic_atom": -43}, {"order": "parallel spins", "energy_meV_per_magnetic_atom": 0}]}, "ground_state": {"method": "r²SCAN", "program": "dft", "energy_above_hull_meV_per_atom": 11}, "notes_on_the_results": {"notes": ["By their coarse meshes of k-points, the list's energies can be several meV off.", "The crystal's relaxation began in space group Fm-3m with 8 atoms in the primitive cell, and didn't keep that symmetry.", "The magnetic order is undecided, since the lowest states are too close to rank with confidence. One of them has opposed spins and no net moment, and the values are for another.", "This is the lowest state found from nine collinear starts. The list's distances and energies, per Nb, are from rougher runs with fewer k-points, on the structure to which parallel spins first relaxed. With the two compared states relaxed and with the full k-points, the best other state lies 0.3 meV per Nb higher. The list leaves out the state without moments, which lies at +284. In the list, the states at −43 and 0 are metals.", "Parallel spins gain 254 meV per Nb on leaving the crystal's symmetry, under which the electrons share a degenerate level's orbitals equally. That comes from filling some of those orbitals rather than others, together with the distortion, and mostly from the filling if the atoms hardly move.", "The list is from before parallel spins gained 254 meV per Nb, so its differences hold much of that gain, and aren't couplings of the spins.", "Without a U, the gap in r²SCAN of a compound with moments on an open d shell can be several times too narrow."]}}